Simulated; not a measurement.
{"reaction": "[AsO₂(OH)₂]⁻ + C₂H₄O₂ ⇌ [AsO₂(C₂H₃O₂)(OH)]⁻ + H₂O", "what": "Exchange of hydroxide, oxide or water for C₂H₄O₂, to give As(V) with 1 × acetate, at a net charge of −1", "ligand": {"name": "acetate", "as_a_neutral_molecule": "C₂H₄O₂", "SMILES_without_its_movable_protons,_and_with_its_donors_numbered": "[O-:1]C(C)=[O:2]"}, "about": "An equilibrium in water at 25 °C and infinite dilution, of the sort that decides what wet etches, cleans and polishes dissolve and keep in solution. A complex here has one central atom, and is given in its lowest form found, with whatever number of bound waters that has. Ions and ligands are crossed to fill series, so many of these species would really precipitate, polymerise or react further, or form too slowly to be seen, and none of that is considered.", "series": ["Exchange of hydroxide, oxide or water for C₂H₄O₂, to give M(V) with 1 × acetate, at a net charge of −1", "Exchange of hydroxide, oxide or water for L, with a charge of 0, to give As(V) with 1 × L, at a net charge of −1", "Exchange of hydroxide, oxide or water for C₂H₄O₂, to give As(V) with n × acetate, at a net charge of −1", "Exchange of hydroxide, oxide or water for C₂H₄O₂, to give As(V) with 1 × acetate, at a net charge of q"], "method": {"solvent": "There are two models of the water, both inside a continuum. The fuller one gives each solute 12 explicit outer waters, beyond any that are bound to its centre. The other has no outer waters. The continuum has no hydrogen bonds, and hydrates small or highly charged ions too weakly, so without outer waters a reaction that neutralises charge is often too favourable by many powers of ten.", "structures": "The learned potential OrbMol-v2, with a cheap continuum and corrections from DFT, searched the number of bound waters, the donors, the protons' places, the shape and the conformation. The lowest forms were then relaxed in B3LYP-D4 by PySCF, in C-PCM water with SMD's radii, with def2-SVP on H to F, def2-TZVP on heavier atoms (less the main groups' f functions), and diffuse functions on N, chalcogens and halogens. They were ranked by their free energy in ωB97M-V, the main method, less 8 kJ/mol for each bound water, which is our estimate of its gain from outer waters. The lowest was given outer waters, as were any close second and any likely form with one or two more bound waters, which may last only among outer ones. The lowest of those was then taken, by that method and the potential's vibrations, or by DFT's own where those were in doubt. It's used in every method. The model with no outer waters uses the form from which that cluster was begun, which needn't be its own lowest. Except under its clusters, a species is described below as it is with no outer waters.", "outer_waters": "The learned potential searched about 250 arrangements of the outer waters on that form, and B3LYP-D4 relaxed the whole of the likeliest cluster in which the solute keeps its protons and ligands. Its vibrations are from one-sided differences of DFT's forces, less the potential's estimate of their anharmonic error. A solute X has the chemical potential of X(H₂O)₁₂, less that of (H₂O)₁₂ at a twelfth of the liquid's concentration. One minimum so stands for the liquid's many arrangements. Bound waters may come off as it relaxes, which leaves more than 12 outer ones, and those further ones are subtracted at water's own chemical potential. The solute's conformation isn't searched again among the waters, so it may keep an inner hydrogen bond that they would really open. A free ligand, or an ion with only water's ligands, usually has the mean of two or three independent searches. Any CCSD(T) value with outer waters is ωB97M-V's, plus what CCSD(T) changes in the reaction without them, in which each proton is for this counted as H₃O⁺ less H₂O. There is none if a species has another form among the waters.", "free_energies": "All methods share the terms for nuclear motion: a rigid rotor with B3LYP-D4's unscaled harmonic vibrations, from differences of its forces, with Grimme's free-rotor entropy for modes under about 100 cm⁻¹. Small imaginary wavenumbers, which waters' nearly free turns often give, count as real. The terms include the spin's multiplicity and the symmetry number, which for a complex and its clusters is that of its donors on the nearest ideal polyhedron, halved if it's chiral and its ligand isn't. A linear complex has the whole molecule's, if that is larger. Other forms, conformers and orbital degeneracy aren't counted. Solutes are at 1 mol/L, and water is the pure liquid.", "energies": "Final energies are single points by PySCF, in the def2-TZVPD basis with density fitting, in SMD's continuum of water at 25 °C, with SMD18's radii for Br and I and at least 2 Å for each metal. Elements past Kr have def2's scalar-relativistic core potentials, and there is no other relativity, no spin–orbit coupling and no counterpoise correction. The second continuum is C-PCM, with 1.2 times the van der Waals radii (1.32 Å for H, and at least 2.4 Å for metals) and no surface tensions. The values in a vacuum are on the same structures. There most ions with two or more negative charges don't bind their last electrons, which only the basis holds in. CCSD(T) is a composite estimate of its basis limit in a vacuum, with ωB97M-V's solvation energy added: Hartree–Fock in quadruple zeta, MP2's correlation extrapolated from triple and quadruple zeta (both by PySCF), and Psi4's DLPNO-CCSD(T) less its local MP2 in triple zeta, with its normal cut-offs, but for a tight one on pairs and looser ones on triples. The bases are jun-cc-pV(n+d)Z for H, B to F and Al to Cl, cc-pwCVnZ for the d block, and aug-cc-pwCVnZ less its highest diffuse shell for the heavier p block, with core potentials from Cu on. The d block's outer cores and the heavier p block's d shells are correlated, and other cores are frozen. On 14 small reactions of ours, the local approximation was 0.014 eV (0.6% of their mean size) from canonical CCSD(T) on average, and at most 0.04 eV (3%), and bound every complex a little too weakly.", "water": "With outer waters, a water molecule's chemical potential is the step from (H₂O)₁₂ to (H₂O)₁₃, by the means of about 16 searches of each. Without them, it's that of one molecule in the continuum, at 55.34 mol/L.", "properties": "Charges, spins and Wiberg's bond orders are of ωB97M-V's orbitals in SMD, in intrinsic atomic orbitals that are built on the free atoms' Hartree–Fock orbitals. The frontier levels are that calculation's too, where the lowest empty one is often a diffuse state, and the dipole is about the centre of mass.", "tests": "Of 464 species that were searched again with twice the starts, 13 came out over 14 kJ/mol lower with outer waters, which is 2.5 powers of ten in a constant, and 13 as much higher. The largest fall was 25 kJ/mol. Of 925 searches of outer waters on ions that had several, 1 ended over 25 kJ/mol above their middle one, or the lower of two. Such a stray is left out, but wouldn't be noticed in a complex with a ligand, which nearly always has only one. In 189 reactions with no outer waters, ωB97M-V/def2-QZVPPD was 2.9 kJ/mol from the main method on average (4.2% of their free energies' mean size). In 189 reactions with no outer waters, ωB97M-V by Psi4 was 0.9 kJ/mol from the main method on average (1.3% of their free energies' mean size).", "runs": "The runs below include those on rival forms, whose warnings needn't apply to the forms that are used."}, "results": [{"model": "with 12 outer waters", "equation": "[AsO₂(OH)₂]⁻ + C₂H₄O₂ ⇌ [AsO₂(C₂H₃O₂)(OH)]⁻ + H₂O", "known_error": "We found too few measured constants of this sort to check it. As a rough guide, this is the check of our binding constants. Against 553 binding constants that were measured, or follow from measured constants, ωB97M-V's values with 12 outer waters were 2.5 powers of ten off on average (50% of their mean size), with a mean error of +1.8.", "scatter": "Independent searches of one solute's outer waters scatter by about 6 kJ/mol, which here is a standard deviation of about 1.3 in the value.", "log₁₀ K of exchange": {"ωB97M-V": -4.3, "PBE0-D3(BJ)": -5.2, "r²SCAN-D4": -5.2, "CCSD(T)": -3.8}, "agreement": "The 4 methods agree in sign, and span 1.4, or 33% of ωB97M-V's value. They share the structures and the model of the water, whose errors aren't in that spread."}, {"model": "with no outer waters", "equation": "[AsO₂(OH)₂]⁻ + C₂H₄O₂ ⇌ [AsO₂(C₂H₃O₂)(OH)]⁻ + H₂O", "known_error": "We found too few measured constants of this sort to check it. As a rough guide, this is the check of our binding constants. Against 553 binding constants that were measured, or follow from measured constants, ωB97M-V's values with no outer waters were 9.3 powers of ten off on average (185% of their mean size), with a mean error of +9.3.", "log₁₀ K of exchange": {"ωB97M-V": -4.0, "PBE0-D3(BJ)": -4.1, "r²SCAN-D4": -3.6, "LC-ωPBE-D3(BJ)": -4.3, "CCSD(T)": -3.6}, "agreement": "The 5 methods agree in sign, and span 0.7, or 17% of ωB97M-V's value. They share the structures and the model of the water, whose errors aren't in that spread.", "in_another_continuum": {"ωB97M-V in C-PCM": -3.3}}], "free_energy's_parts_kJ_per_mol": {"ωB97M-V energy in a vacuum": -3.8, "ωB97M-V SMD solvation": 13.4, "B3LYP-D4 nuclear motion, with spin and symmetry": 13.3, "total with no outer waters": 22.9, "ωB97M-V change to the model with outer waters": 1.4, "total with 12 outer waters": 24.3}, "species": [{"species": "[AsO₂(OH)₂]⁻", "spin": "singlet", "coordination_number": 4, "shape": "tetrahedral", "bonds_to_the_centre": [{"donor": "O", "B3LYP-D4_lengths_Å": [1.654, 1.66], "ωB97M-V_bond_orders": [1.12, 1.11]}, {"donor": "OH", "B3LYP-D4_lengths_Å": [1.787, 1.787], "ωB97M-V_bond_orders": [0.69, 0.69]}], "ωB97M-V_charges_e": {"As": 2.11, "OH, on average": -0.45, "O, on average": -1.1}, "most_positive_proton": {"on": "O", "ωB97M-V_charge_e": 0.419, "B3LYP-D4_bond_length_Å": 0.973}, "ωB97M-V_levels_eV": {"highest filled": -10.244, "lowest empty": 0.754}, "ωB97M-V_dipole_D": 7.17, "ωB97M-V_SMD_solvation_energy_kJ_per_mol": -327.8, "CCSD_T1_diagnostic": 0.016, "B3LYP-D4_zero_point_energy_kJ_per_mol": 85.8, "symmetry_number": 2, "searched": {"relaxations by the learned potential": 264, "constitutions ranked by DFT": 10, "forms that DFT began to relax": 4}, "its_clusters_with_outer_waters": [{"hydrogen_bonds_given_to_the_outer_waters": 2, "hydrogen_bonds_taken_from_them": 6, "ωB97M-V_charge_on_them_e": -0.26, "B3LYP-D4_bonds_to_the_centre_Å": {"O": [1.666, 1.681], "OH": [1.752, 1.754]}, "ωB97M-V_chemical_potential_less_that_with_no_outer_waters_kJ_per_mol": -14.2}, {"hydrogen_bonds_given_to_the_outer_waters": 2, "hydrogen_bonds_taken_from_them": 8, "ωB97M-V_charge_on_them_e": -0.33, "B3LYP-D4_bonds_to_the_centre_Å": {"O": [1.673, 1.679], "OH": [1.744, 1.756]}, "ωB97M-V_chemical_potential_less_that_with_no_outer_waters_kJ_per_mol": -25.2}, {"hydrogen_bonds_given_to_the_outer_waters": 2, "hydrogen_bonds_taken_from_them": 7, "ωB97M-V_charge_on_them_e": -0.28, "B3LYP-D4_bonds_to_the_centre_Å": {"O": [1.665, 1.678], "OH": [1.757, 1.757]}, "ωB97M-V_chemical_potential_less_that_with_no_outer_waters_kJ_per_mol": -21.3}]}, {"species": "C₂H₄O₂", "spin": "singlet", "the_ligands'_movable_protons_are_on": {"carboxyl O": 1}, "most_positive_proton": {"on": "O", "ωB97M-V_charge_e": 0.427, "B3LYP-D4_bond_length_Å": 0.976}, "ωB97M-V_most_negative_donor's_charge_e": -0.61, "ωB97M-V_levels_eV": {"highest filled": -10.77, "lowest empty": 0.988}, "ωB97M-V_dipole_D": 2.73, "ωB97M-V_SMD_solvation_energy_kJ_per_mol": -27.4, "CCSD_T1_diagnostic": 0.0145, "B3LYP-D4_zero_point_energy_kJ_per_mol": 159.4, "symmetry_number": 1, "searched": {"relaxations by the learned potential": 132, "constitutions ranked by DFT": 1, "forms that DFT began to relax": 3}, "its_clusters_with_outer_waters": [{"hydrogen_bonds_given_to_the_outer_waters": 1, "hydrogen_bonds_taken_from_them": 2, "ωB97M-V_charge_on_them_e": 0.03, "ωB97M-V_chemical_potential_less_that_with_no_outer_waters_kJ_per_mol": 9.3}, {"hydrogen_bonds_given_to_the_outer_waters": 1, "hydrogen_bonds_taken_from_them": 3, "ωB97M-V_charge_on_them_e": -0.03, "ωB97M-V_chemical_potential_less_that_with_no_outer_waters_kJ_per_mol": 13.1}, {"hydrogen_bonds_given_to_the_outer_waters": 1, "hydrogen_bonds_taken_from_them": 2, "ωB97M-V_charge_on_them_e": 0.03, "ωB97M-V_chemical_potential_less_that_with_no_outer_waters_kJ_per_mol": 9.5}]}, {"species": "[AsO₂(C₂H₃O₂)(OH)]⁻", "spin": "singlet", "coordination_number": 4, "shape": "distorted tetrahedral", "bonds_to_the_centre": [{"donor": "carboxyl O of C₂H₃O₂", "B3LYP-D4_lengths_Å": [1.859], "ωB97M-V_bond_orders": [0.54]}, {"donor": "O", "B3LYP-D4_lengths_Å": [1.649, 1.652], "ωB97M-V_bond_orders": [1.15, 1.15]}, {"donor": "OH", "B3LYP-D4_lengths_Å": [1.77], "ωB97M-V_bond_orders": [0.72]}], "ωB97M-V_charges_e": {"As": 2.1, "C₂H₃O₂": -0.53, "O, on average": -1.07, "OH": -0.43}, "most_positive_proton": {"on": "O", "ωB97M-V_charge_e": 0.424, "B3LYP-D4_bond_length_Å": 0.974}, "ωB97M-V_levels_eV": {"highest filled": -10.432, "lowest empty": 0.751}, "ωB97M-V_dipole_D": 9.55, "ωB97M-V_SMD_solvation_energy_kJ_per_mol": -311.0, "CCSD_T1_diagnostic": 0.0165, "B3LYP-D4_zero_point_energy_kJ_per_mol": 184.0, "symmetry_number": 1, "searched": {"relaxations by the learned potential": 176, "constitutions ranked by DFT": 11, "forms that DFT began to relax": 9}, "other_forms": [{"form": "[AsO(C₂H₃O₂)(OH)₃]⁻", "spin": "singlet", "shape": "trigonal bipyramidal", "donors": {"carboxyl O of C₂H₃O₂": 1, "OH": 3, "O": 1}, "free_energy_above_it_with_no_outer_waters_kJ_per_mol": {"ωB97M-V": 8.1, "PBE0-D3(BJ)": 5.7, "r²SCAN-D4": 1.2, "LC-ωPBE-D3(BJ)": 10.1}}, {"form": "[As(C₂H₃O₂)(OH)₅]⁻", "spin": "singlet", "shape": "octahedral", "donors": {"carboxyl O of C₂H₃O₂": 1, "OH": 5}, "free_energy_above_it_with_no_outer_waters_kJ_per_mol": {"ωB97M-V": 20.2, "PBE0-D3(BJ)": 23.1, "r²SCAN-D4": 11.2, "LC-ωPBE-D3(BJ)": 24.9}}], "B3LYP-D4_harmonic_wavenumbers_cm⁻¹": "55 74 92 117 200 222 267 277 284 297 317 554 604 661 697 855 911 940 1010 1017 1046 1255 1366 1410 1420 1714 3050 3132 3176 3740", "B3LYP-D4_atoms_Å": "As 0.000 0.000 0.000; O 0.318 -0.784 -1.656; C 0.970 -1.947 -1.744; C 1.117 -2.416 -3.163; O 1.386 -2.546 -0.764; H 1.695 -3.347 -3.200; H 0.117 -2.576 -3.594; H 1.612 -1.635 -3.760; O 1.456 0.466 0.625; O -0.898 1.378 -0.654; O -1.090 -0.934 0.811; H -0.279 2.042 -1.008", "forms_compared_with_outer_waters": {"about": "Each is from its own search, and as DFT left it. Their free energies are by ωB97M-V and the learned potential's vibrations, and are unsure by about 10 kJ/mol. ", "forms": [{"form": "[AsO₂(C₂H₃O₂)(OH)]⁻", "spin": "singlet", "shape": "tetrahedral", "donors": {"carboxyl O of C₂H₃O₂": 1, "O": 2, "OH": 1}, "free_energy_kJ_per_mol": 0}, {"form": "[As(C₂H₃O₂)(OH)₅]⁻", "spin": "singlet", "shape": "octahedral", "donors": {"carboxyl O of C₂H₃O₂": 1, "OH": 5}, "free_energy_kJ_per_mol": 27}]}, "its_clusters_with_outer_waters": [{"hydrogen_bonds_given_to_the_outer_waters": 1, "hydrogen_bonds_taken_from_them": 7, "ωB97M-V_charge_on_them_e": -0.31, "B3LYP-D4_bonds_to_the_centre_Å": {"carboxyl O of C₂H₃O₂": [1.842], "O": [1.654, 1.668], "OH": [1.737]}, "ωB97M-V_chemical_potential_less_that_with_no_outer_waters_kJ_per_mol": -17.2}], "the_first_cluster's_B3LYP-D4_atoms_Å": "As 0.000 0.000 0.000; O -0.162 -0.400 -1.790; C 0.202 -1.603 -2.247; C -0.025 -1.758 -3.719; O 0.665 -2.459 -1.510; H 0.301 -2.751 -4.051; H -1.095 -1.616 -3.935; H 0.527 -0.974 -4.258; O 1.605 -0.193 0.411; O -0.419 1.682 -0.112; O -1.190 -0.806 0.818; H 0.398 2.255 -0.363; O 2.230 1.211 2.693; H 1.981 0.720 1.873; H 2.731 0.549 3.220; O -0.430 -2.975 2.350; H -0.660 -3.738 1.773; H -0.719 -2.186 1.832; O -1.069 -4.986 0.522; H -1.422 -5.855 0.764; H -0.265 -5.158 -0.037; O 2.860 3.630 1.666; H 2.736 2.750 2.107; H 3.819 3.728 1.559; O 1.640 3.112 -0.745; H 2.229 2.427 -1.143; H 2.088 3.353 0.104; O 2.201 -2.401 1.912; H 2.038 -1.637 1.304; H 1.282 -2.685 2.155; O -2.482 2.038 -2.023; H -2.365 1.275 -2.608; H -1.772 1.935 -1.355; O 3.243 -4.585 0.650; H 2.893 -3.784 1.122; H 3.399 -5.239 1.347; O 1.140 -5.166 -1.048; H 0.993 -4.274 -1.425; H 1.908 -5.035 -0.439; O 3.393 -1.008 3.958; H 4.352 -1.107 3.859; H 3.002 -1.584 3.253; O 3.162 0.922 -1.523; H 2.908 0.531 -2.372; H 2.634 0.427 -0.846; O -2.583 -2.819 -0.529; H -2.110 -3.616 -0.211; H -2.102 -2.076 -0.102"}], "run_times": ["a search by a learned potential (OrbMol-v2, with a cheap continuum), with single points by B3LYP-D4 in C-PCM water in PySCF, 3 runs (3 to 13 atoms): 18 to 59 s each on 8 vCPUs (AMD EPYC, Intel Xeon).", "relaxation of the likeliest forms by B3LYP-D4 in C-PCM water, in PySCF, 2 runs (13 to 18 atoms): 96 to 294 s each on 8 vCPUs (AMD EPYC, Intel Xeon).", "a search by a learned potential (OrbMol-v2, with a cheap continuum), with single points and forces by B3LYP-D4 in C-PCM water in PySCF, 2 runs (13 to 18 atoms): 88 to 392 s each on 8 vCPUs (AMD EPYC).", "relaxation of the likeliest forms by B3LYP-D4 in C-PCM water, in PySCF, 2 runs (3 to 8 atoms): 17 to 38 s each on 4 vCPUs (AMD EPYC).", "vibrations by B3LYP-D4 in C-PCM water, in PySCF, 4 runs (3 to 12 atoms): 5 to 329 s each on 4 vCPUs (AMD EPYC).", "def2-TZVPD single points in PySCF, in four functionals in SMD water, and in ωB97M-V also in C-PCM and a vacuum, 9 runs (3 to 18 atoms): 11 to 391 s each on 4 vCPUs (AMD EPYC, Intel Xeon).", "a search for forms with more bound waters by a learned potential (OrbMol-v2, with a cheap continuum), with single points by B3LYP-D4 in C-PCM water in PySCF, 2 runs (13 to 18 atoms): 39 to 62 s each on 8 vCPUs (AMD EPYC).", "a search of outer waters by a learned potential (OrbMol-v2, with a cheap continuum), 9 runs (43 to 54 atoms): 580 to 992 s each on 32 vCPUs (AMD EPYC).", "relaxation with outer waters by B3LYP-D4 in C-PCM water, in PySCF, 9 runs (43 to 54 atoms): 288 to 1,451 s each on 16 vCPUs (AMD EPYC, Intel Xeon).", "vibrations with outer waters by B3LYP-D4 in C-PCM water, in PySCF, 8 runs (43 to 48 atoms): 1,165 to 1,950 s each on 32 vCPUs (AMD EPYC, Intel Xeon).", "def2-TZVPD single points in PySCF, in three functionals in SMD water, 4 runs (43 to 48 atoms): 516 to 917 s each on 16 vCPUs (AMD EPYC).", "def2-TZVPD single points in PySCF, in three functionals in SMD water, 3 runs (44 atoms): 1,020 to 1,484 s each on 8 vCPUs (AMD EPYC, Intel Xeon).", "vibrations by B3LYP-D4 in C-PCM water, in PySCF, 2 runs (15 to 18 atoms): 189 to 339 s each on 16 vCPUs (AMD EPYC).", "def2-TZVPD single points in PySCF, in three functionals in SMD water (54 atoms): 839 s on 32 vCPUs (AMD EPYC)."]}